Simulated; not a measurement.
{"formula": "CaZn3F8", "space_group": "Cm", "property": "second-order optical susceptibility", "method": {"name": "r²SCAN perturbation theory to third order, for the electrons at low frequency with the ions held", "program": "The DFT code, with our own scripts for the figures over directions", "known_error": "In our tests on 17 crystals with gaps over 1.5 eV in r²SCAN, a main entry was typically 15% from the one measured with infrared light and at worst 3 times it, in NaNO₂, and small entries were far rougher."}, "notes": ["The response has local fields but no excitons, and keeps r²SCAN's own gap, which is about 4.7 eV on its k-mesh, though a mesh can miss the band edges.", "d is half of χ⁽²⁾, in Voigt's notation with x along a, y along b and z normal to both. Symmetry, and Kleinman's at low frequency, gives the entries that aren't listed, and all change sign in the inverted crystal.", "A powder's d is Kurtz and Perry's root mean square over orientations, which ignores phase matching. The largest d is a size, without its sign.", "Miller's ratio is the powder's d over the cube of the mean linear susceptibility.", "The remaining notes are on the crystal's structure and ground state.", "The gap of a halide in r²SCAN is typically 25 to 35% too narrow, by our tests."], "values": {"powder_d_pm_per_V": 0.15, "largest_d_with_pump_and_harmonic_polarised_alike_pm_per_V": 0.22, "light_polarised_for_that_d": "at θ = 75° from z and φ = 63° from x", "d_pm_per_V": {"d12": -0.19, "d11": 0.15, "d32": -0.1, "d31": 0.07, "d13": 0.05, "d33": -0.03}, "refractive_indices_for_light_polarised": {"at θ = 55° from z and φ = 180° from x": 1.493, "along b": 1.499, "at θ = 35° from z and φ = 0° from x": 1.499}, "miller_ratio_pm_per_V": 0.078}, "structure": {"cell": {"a": 12.441, "b": 3.9, "c": 6.498, "beta": 95.26}, "sites": [["Ca", "2a", 0, 0, 0], ["Zn", "2a", 0.1715, 0, 0.5673], ["Zn", "2a", 0.282, 0, 0.1366], ["Zn", "2a", 0.4728, 0, 0.5203], ["F", "2a", 0.1365, 0, 0.2487], ["F", "2a", 0.1794, 0, 0.8729], ["F", "2a", 0.3141, 0, 0.462], ["F", "2a", 0.4589, 0, 0.2098], ["F", "2a", 0.4603, 0, 0.8263], ["F", "2a", 0.6403, 0, 0.5563], ["F", "2a", 0.819, 0, 0.0864], ["F", "2a", 0.9989, 0, 0.5697]], "relaxed_in": "r²SCAN", "starting_structure": "a calculated one from the Alexandria database"}, "ground_state": {"method": "r²SCAN", "program": "dft", "energy_above_hull_meV_per_atom": 58, "magnetic_order": "none"}, "run_times": {"this_property": ["r²SCAN DFPT Raman tensors and χ⁽²⁾ with their ground state (12 atoms, 48 k-points, 144-point k-mesh for the density and further k-points of its own for the field's response): 52 s on 16 vCPUs (Intel Xeon)."]}}